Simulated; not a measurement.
{"formula": "KAtBr2", "space_group": "R-3m", "property": "refractive index and optical absorption", "method": {"name": "r²SCAN with spin–orbit coupling, by independent particles, with the shift that would give HSE06's gap without the coupling, and without excitons, local fields or phonons", "program": "dft", "known_error": "In our tests it missed 15 measured gaps of compounds of Tl, Pb or Bi by 0.4 eV on average, mostly too low, and eight refractive indices were 4% too high."}, "notes": ["Each transition is smeared by 0.1 eV, which limits how well an onset is placed.", "The remaining notes are on the crystal's structure and ground state.", "Nearly all the compounds of At from which the hull is built are copies of like elements' compounds, so a missing competing phase is likelier than usual.", "Spin–orbit coupling, left out unless a result names it, is strong in At. In our r²SCAN tests it raised four astatides' formation energies by 0.2 eV per At atom, lowered KAtF₄'s by as much, and narrowed the astatides' gaps by up to 0.9 eV.", "The gap of a halide in r²SCAN+rVV10 is typically 25 to 35% too narrow, by our tests.", "With spin–orbit coupling a gap in r²SCAN+rVV10 is usually too narrow, so it needn't be nearer the real one than the gap without."], "values": {"refractive_index_at_long_wavelengths": 1.79, "electronic_permittivity": 3.21, "refractive_index_at_589_nm": 1.88, "refractive_index_at_589_nm_by_polarisation": {"across c": 1.62, "along c": 2.32}, "birefringence_at_long_wavelengths": 0.574, "birefringence_at_589_nm": 0.701, "abbe_number": null, "onset_of_direct_absorption_at_1_per_μm_eV": 2.68, "onset_above_band_gap_eV": 0.64, "onset_of_direct_absorption_at_10_per_μm_eV": 4.18, "direct_absorption_at_589_nm_per_μm": 0, "efficiency_of_an_ideal_solar_cell_0.5_μm_thick_by_direct_absorption_percent": 7.6}, "structure": {"cell": {"a": 5.005, "c": 25.612}, "sites": [["K", "3a", 0, 0, 0], ["At", "3b", 0, 0, 0.5], ["Br", "6c", 0, 0, 0.3911]], "relaxed_in": "r²SCAN+rVV10", "starting_structure": "a guess, made by putting other elements into another crystal's structure, with its cell estimated from like compounds, by learned potentials and a fit to DFT's volumes"}, "ground_state": {"method": "r²SCAN+rVV10", "program": "dft", "energy_above_hull_meV_per_atom": 58, "magnetic_order": "none"}, "notes_on_the_results": {"notes": ["Every transition is moved up by 0.70 eV, which without the coupling would make the least direct gap 2.59 eV, as in HSE06. The coupling narrows r²SCAN's least direct gap by 0.42 eV, to 1.46 eV, which the shift makes 2.16 eV. It narrows r²SCAN's band gap by 0.41 eV, and the same change turns the 2.45 eV in HSE06 into 2.04 eV.", "Direct absorption that is under 1 per μm, but can still matter in a thick piece, begins at the least direct gap of 2.16 eV.", "The polarisations' onsets lie close together: their spread, from where one reaches 1 per μm to where all do, is 0.03 eV.", "Up to 9 eV, the mean ε₂, smoothed by 0.1 eV, has peaks of 0.57 at 3.0 eV, 7.5 at 4.8 eV and 3.3 at 5.6 eV.", "The mean index rises by 0.0892 from 656 to 486 nm, for an Abbe number of 9.9, which doesn't count, since the crystal absorbs at or near those wavelengths.", "Sunlight (AM1.5G) offers 13.7 mA/cm² above the band gap of 2.04 eV, of which a film 500 nm thick on a mirror, with no reflection at its front, absorbs 4.8 by direct transitions. With only the radiative loss of a perfect absorber with that gap, a film's efficiency would be 7.6%.", "Without the coupling, by the same functional and shift, absorption would reach 1 per μm at 3.10 eV, which is 0.65 eV above its band gap of 2.45 eV; the spread between polarisations would be 1.22 eV; the index at 589 nm would be 1.90; a film's efficiency would be 4.1%."]}, "run_times": {"this_property": ["r²SCAN single point, 2 runs (4 atoms): 5 s (50 k-points) and 8 s (242 k-points) on 4 vCPUs (Intel Xeon).", "r²SCAN single point with band energies, 2 runs (4 atoms, 50 k-points): 5 s (bands at 6 k-points) and 6 s (bands at 35 k-points) on 4 vCPUs (Intel Xeon).", "HSE06 single point with band energies (4 atoms, 50 k-points, bands at 2 k-points): 23 s on 16 vCPUs (Intel Xeon).", "r²SCAN+SOC single point with band energies (4 atoms, 50 k-points, with a search for the band edges over many further k-points): 34 s on 16 vCPUs (Intel Xeon).", "r²SCAN+SOC single point with independent-particle optics (4 atoms, 81 k-points, 10,125-point k-mesh for the optics, 62 empty bands): 8.4 min on 16 vCPUs (AMD EPYC).", "r²SCAN single point with independent-particle optics (4 atoms, 81 k-points, 10,125-point k-mesh for the optics, 31 empty bands): 2.0 min on 16 vCPUs (Intel Xeon).", "r²SCAN single point with independent-particle optics (4 atoms, 108 k-points, 31 empty bands, k·p interpolation between the k-points): 88 s on 4 vCPUs (Intel Xeon).", "Together these used 3.2 vCPU-hours."]}}